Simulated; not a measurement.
{"formula": "ThGeN", "space_group": "P2_1/m", "property": "relaxed structure and formation energy", "method": {"name": "r²SCAN", "program": "our DFT code", "known_error": "On compounds other than oxides and halides in our tests, it missed measured formation enthalpies by 0.06 eV per atom and volumes by 1.6% on average. Its competing phases and elements may have used any of our builds. Put on one zero, their energies agreed within 0.13 meV per atom in nine of ten, but about one magnetic run in fifty ended in another state."}, "notes": ["The values with spin–orbit coupling rest on a further run, with no atom moved. All the others leave it out. In our tests on ThN and ThTe, the coupling raised the formation energy by 0.01 eV per atom in our DFT code, but by 0.06 and 0.03 in VASP.", "The hull is built from a list of measured and predicted phases of these elements, in the same method. Most of those were relaxed by a learned potential and then loosely by DFT, which in a few left the potential's cell as it was.", "In our tests the cohesive energies of Th to Cm missed by up to 1 eV per atom.", "The states at the Fermi level are averaged over about 0.1 eV.", "The formation energy is relative to fcc Th, diamond Ge and N₂ molecules.", "Our list of phases has no other structure of this formula, so none was compared.", "Thorium has no stable isotope, so this crystal is radioactive."], "values": {"formation_energy_eV_per_atom": -1.313, "energy_above_hull_meV_per_atom": 0, "cohesive_energy_eV_per_atom": 6.18, "band_gap_eV": 0.0, "states_at_fermi_level_per_eV_per_atom": 0.35, "unenhanced_sommerfeld_coefficient_mJ_per_K2_per_mol_of_atoms": 0.82, "density_g_per_cm3": 8.63, "volume_Å3_per_atom": 20.44, "magnetic_order": "none", "formation_energy_with_spin_orbit_eV_per_atom": -1.312, "band_gap_with_spin_orbit_eV": 0.0, "states_at_fermi_level_with_spin_orbit_per_eV_per_atom": 0.35, "dimensions_of_bonding": 3, "is_polar": false, "nearest_neighbours_Å": {"Th–N": 2.34, "Ge–Ge": 2.44}, "neighbours": {"Th": "4 N (2 at 2.34 and 2 at 2.36 Å), 5 Ge (2 at 3.38, 2 at 3.49 and 1 at 3.68 Å) and 4 Th at 3.69 Å [1 more Ge at 3.87 Å]", "Ge": "2 Ge at 2.44 Å (113° apart) and 4 Th (2 at 3.38 and 2 at 3.49 Å) [1 more Th at 3.68 Å]", "N": "4 Th (2 at 2.34 and 2 at 2.36 Å) [NTh₄ tetrahedron, angles 103 to 124°]"}, "lowest_mixture_of_other_formulas": [{"formula": "Th3N4", "space_group": "R-3m", "share_of_atoms": 0.389, "formation_energy_eV_per_atom": -1.84, "structure_is_from": "the Materials Project"}, {"formula": "Th3Ge2N2", "space_group": "C2/m", "share_of_atoms": 0.389, "formation_energy_eV_per_atom": -1.392, "structure_is_by_analogy": true}, {"formula": "Ge", "share_of_atoms": 0.222}], "energy_above_that_mixture_meV_per_atom": -56}, "structure": {"cell": {"a": 4.163, "b": 4.07, "c": 7.51, "beta": 105.42}, "sites": [["Th", "2e", 0.1742, 0.25, 0.3433], ["Ge", "2e", 0.4259, 0.25, 0.9085], ["N", "2e", 0.747, 0.25, 0.4966]], "relaxed_in": "r²SCAN", "before_relaxation": {"source": "a calculated one from the Alexandria database", "space_group": "P2_1/m", "cell": {"a": 4.157, "b": 4.097, "c": 7.5, "beta": 104.54}, "sites": [["Th", "2e", 0.1782, 0.25, 0.3439], ["Ge", "2e", 0.4028, 0.25, 0.908], ["N", "2e", 0.7462, 0.25, 0.4967]]}}, "notes_on_the_results": {"notes": ["DFT reaches this structure both by itself and after a learned potential has taken the relaxation's first steps. No distortion of lower symmetry was looked for, except any that an order of spins or orbitals brings, so the crystal may be unstable against one.", "Through its 4 N, Th shares edges with 4 Th, and corners with 4 Th (Th–N–Th 121 to 124°). That count leaves out Ge.", "The relaxed crystal is itself among the listed phases, one from Alexandria.", "No lower state came from starting with parallel spins."]}, "run_times": {"relaxation_and_ground_state": ["The learned potential PET-MAD, first guess at the structure, which DFT may not use (6 atoms): 15 s on 4 vCPUs (Intel Xeon).", "Our DFT code, r²SCAN single point, 5 runs (6 atoms): from 9 s (72 k-points, spin-polarised) to 16 s (270 k-points, spin-polarised, light settings) on 4 vCPUs, summing to 55 s.", "Our DFT code, r²SCAN relaxation, 2 runs (6 atoms, 8 steps): 13 s (120 k-points) and 46 s (324 k-points) on 4 vCPUs (Intel Xeon).", "Our DFT code, r²SCAN relaxation (6 atoms, 720 k-points, 9 steps): 31 s on 16 vCPUs (AMD EPYC).", "Our DFT code, r²SCAN single point with band energies (6 atoms, 336 k-points, bands at 496 k-points): 17 s on 4 vCPUs (AMD EPYC 9R45).", "Our DFT code, r²SCAN single point with density of states (6 atoms, 150 k-points, 1,200-point k-mesh for the density of states): 10 s on 4 vCPUs (Intel Xeon 6975P-C).", "Our DFT code, r²SCAN+SOC single point with density of states (6 atoms, 150 k-points, 1,200-point k-mesh for the density of states): 78 s on 4 vCPUs (Intel Xeon Platinum 8488C).", "Together these used 24 vCPU-minutes."]}}